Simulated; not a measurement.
{"formula": "BaCu2HfS4", "space_group": "I222", "property": "Raman spectrum", "method": {"name": "harmonic modes at Γ, from force constants, Born charges and Raman tensors by perturbation theory in r²SCAN, with Placzek's formula for a powder's areas at 532 nm and 300 K, off resonance", "program": "The DFT code, with our own scripts for the modes, their symmetries and their areas", "known_error": "In our tests on 40 insulators, half of 110 measured Raman lines were met within 1.4%, and nine in ten within 7%; the line of largest area was the one that is measured strongest in 8 of 10 crystals (whose spectra we took from memory), and no efficiency was set against a measured one."}, "notes": ["Strongest means of largest area. Widths aren't calculated, and a narrow line may stand taller.", "Only a few kinds of bond are examined in naming a mode's motion, so it may also stretch others.", "Copper's filled 3d levels lie too high in r²SCAN, which often makes the gap far too narrow, so the electrons' response may be several times too large.", "Stability away from Γ wasn't calculated.", "The values leave out spin–orbit coupling.", "The remaining notes are on the crystal's structure and ground state.", "r²SCAN puts Cu's and Ag's filled d levels too high, so such a compound's gap is typically 0.6 to 1.1 eV too narrow, and can close."], "caution": "Some of these results are doubtful; see the notes after them.", "structure": {"cell": {"a": 6.151, "b": 7.516, "c": 8.329}, "sites": [["Ba", "2a", 0, 0, 0], ["Cu", "4j", 0, 0.5, 0.1496], ["Hf", "2c", 0, 0, 0.5], ["S", "8k", 0.2227, 0.1786, 0.326]], "relaxed_in": "r²SCAN", "starting_structure": "a calculated one from the Alexandria database"}, "values": {"lines_allowed_by_symmetry": 21, "strongest_line_cm-1": 359, "strongest_line_percent_of_area": 46, "strongest_line_efficiency_1e-9_per_cm_per_sr": 1500, "total_efficiency_1e-9_per_cm_per_sr": 3200, "lines": [{"frequency_cm-1": 29, "symmetry": "B3", "area_percent_of_strongest": null, "kinetic_energy_and_motion": "Cu 91%"}, {"frequency_cm-1": 35, "symmetry": "B2", "area_percent_of_strongest": null, "kinetic_energy_and_motion": "Cu 74%"}, {"frequency_cm-1": 49, "symmetry": "B3", "area_percent_of_strongest": null, "kinetic_energy_and_motion": "Ba 65%, S 17%"}, {"frequency_cm-1": 57, "symmetry": "B1", "area_percent_of_strongest": 2, "kinetic_energy_and_motion": "Cu 77%"}, {"frequency_cm-1": 72, "symmetry": "B2", "area_percent_of_strongest": "<1", "kinetic_energy_and_motion": "Ba 65%, Cu 18%"}, {"frequency_cm-1": 100, "symmetry": "B1", "area_percent_of_strongest": 1, "kinetic_energy_and_motion": "Ba 62%, Hf 30%"}, {"frequency_cm-1": 106, "symmetry": "B2", "area_percent_of_strongest": 1, "kinetic_energy_and_motion": "Cu 42%, S 30%, Hf 28%"}, {"frequency_cm-1": 113, "symmetry": "B3", "area_percent_of_strongest": 31, "kinetic_energy_and_motion": "Hf 45%, Cu 33%, S 22%"}, {"frequency_cm-1": 141, "symmetry": "B3", "area_percent_of_strongest": 2, "kinetic_energy_and_motion": "S 89%"}, {"frequency_cm-1": 142, "symmetry": "A", "area_percent_of_strongest": 7, "kinetic_energy_and_motion": "Cu 96%"}, {"frequency_cm-1": 157, "symmetry": "B2", "area_percent_of_strongest": 2, "kinetic_energy_and_motion": "S 88%"}, {"frequency_cm-1": 168, "symmetry": "A", "area_percent_of_strongest": 19, "kinetic_energy_and_motion": "S 97%"}, {"frequency_cm-1": 175, "symmetry": "B1", "area_percent_of_strongest": "<1", "kinetic_energy_and_motion": "S 83%"}, {"frequency_cm-1": 286, "symmetry": "A", "area_percent_of_strongest": 37, "kinetic_energy_and_motion": "S 99%; stretches Cu–S"}, {"frequency_cm-1": 297, "symmetry": "B1", "area_percent_of_strongest": 4, "kinetic_energy_and_motion": "S 98%; stretches Cu–S"}, {"frequency_cm-1": 339, "symmetry": "B3", "area_percent_of_strongest": 2, "kinetic_energy_and_motion": "S 74%"}, {"frequency_cm-1": 340, "symmetry": "B2", "area_percent_of_strongest": 1, "kinetic_energy_and_motion": "S 76%, Hf 17%"}, {"frequency_cm-1": 347, "symmetry": "B1", "area_percent_of_strongest": "<1", "kinetic_energy_and_motion": "S 83%, Hf 17%"}, {"frequency_cm-1": 359, "symmetry": "A", "area_percent_of_strongest": 100, "kinetic_energy_and_motion": "S 100%"}, {"frequency_cm-1": 361, "symmetry": "B2", "area_percent_of_strongest": 1, "kinetic_energy_and_motion": "S 64%, Cu 34%; stretches Cu–S"}, {"frequency_cm-1": 364, "symmetry": "B3", "area_percent_of_strongest": 5, "kinetic_energy_and_motion": "S 67%, Cu 30%; stretches Cu–S"}], "optical_modes_by_where_symmetry_allows_them": {"Raman": "4A", "Raman and infrared": "5B1 + 6B2 + 6B3"}, "mean_electronic_permittivity": 5.89}, "ground_state": {"method": "r²SCAN", "program": "dft", "energy_above_hull_meV_per_atom": 83, "magnetic_order": "none"}, "notes_on_the_results": {"notes": ["Its lines under 50 cm⁻¹ aren't counted among the strongest, in the shares or in the efficiencies. They lie close to the laser's own line, and their areas go nearly as the inverse square of an unsure frequency. As calculated, and in percent of the strongest line above 50 cm⁻¹, those areas are 1002 at 29, 82 at 35 and 16 at 49 cm⁻¹.", "In the vibration at 359 cm⁻¹, with the largest move of an atom taken as 0.1 Å, the first-order changes of length include +0.10 Å for Hf–S (2.40 Å long) and −0.05 to 0.00 Å for Ba–S (3.29 to 3.32 Å long, and changing most at 3.29).", "With a least direct gap of only 1.81 eV in r²SCAN, the Raman strengths are rough, and in our test a gap of 1.2 eV gave ZnO the wrong strongest line. They grow fast as a gap narrows, so any error in the gap shows in them, and a laser of 2.33 eV that is near the real gap, or above it, gives other strengths, by resonance.", "Polar modes are given at their transverse frequencies, with only the Raman area that is scattered within about 15 cm⁻¹ of those. Their longitudinal and oblique waves scatter at other frequencies, up to 374 cm⁻¹, and are left out of the lines, the total and the shares."]}, "run_times": {"this_property": ["r²SCAN DFPT Γ-point phonons, permittivity and Born charges with their ground state (8 atoms, 96 k-points, further k-points of its own for the field's response): 28 s on 16 vCPUs (AMD EPYC).", "r²SCAN DFPT Γ-point phonons with their ground state (8 atoms, 320 k-points): 69 s on 16 vCPUs (Intel Xeon).", "r²SCAN DFPT Raman tensors and χ⁽²⁾ with their ground state (8 atoms, 4×4×4 k-mesh, 5×5×5 k-mesh for the density and further k-points of its own for the field's response): 2.4 min on 16 vCPUs (Intel Xeon).", "Together these used 65 vCPU-minutes."]}}